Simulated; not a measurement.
{"formula": "Ba2IrGaN", "space_group": "P4/mmm", "property": "a calculation that gave no result", "of": {"calculation": "a calculation of field gradients", "settings": {"element": "Ir", "spin_orbit": false}}, "method": {"name": "a calculation of field gradients, for the crystal as relaxed in r²SCAN+rVV10", "program": "dft"}, "caution": "The crystal's structure or ground state is in some doubt; see the notes after the results.", "structure": {"cell": {"a": 5.833, "c": 3.742}, "sites": [["Ba", "2e", 0, 0.5, 0.5], ["Ir", "1a", 0, 0, 0], ["Ga", "1c", 0.5, 0.5, 0], ["N", "1b", 0, 0, 0.5]], "relaxed_in": "r²SCAN+rVV10", "starting_structure": "a calculated one from the Alexandria database"}, "ground_state": {"method": "r²SCAN+rVV10", "program": "dft", "energy_above_hull_meV_per_atom": 122, "magnetic_order": "antiferromagnetic"}, "notes_on_the_results": {"notes": ["The electrons settled in another state when they were calculated again.", "The remaining notes are on the crystal's structure and ground state.", "Only some starts reach its moments, and DFT often gives such a metal moments that the real one lacks, so this one's may not be real."]}, "run_times": {"this_calculation": ["r²SCAN+rVV10 single point with electric field gradients, 3 runs (10 atoms, spin-polarised, 800 eV cutoff): from 3.4 min (704 k-points) to 9.5 min (1,500 k-points) on 16 vCPUs (Intel Xeon), summing to 18 min."]}}